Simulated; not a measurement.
{"formula": "AgTaO3", "space_group": "R-3c", "property": "Seebeck coefficient against doping and temperature", "of": {"carriers": "holes"}, "method": {"name": "Boltzmann equation at a constant relaxation time, on HSE06's bands with spin–orbit coupling, as our own script fitted them to its levels and r²SCAN's", "program": "The DFT code and BoltzTraP2 26.3.1", "known_error": "In our only tests with gaps over 1 eV in r²SCAN, on three oxides and TiCoSb, whose gaps reach 2.2 eV, it fell short of all 14 measured coefficients, typically by a third."}, "notes": ["BoltzTraP2 interpolated the bands from 401 k-points that symmetry leaves distinct, and misses further points near the edges by about 1 meV.", "Each mass is that of one parabolic band with as many holes and the same conductivity or Seebeck coefficient.", "The values without an axis are for grains of all orientations side by side.", "While one sign of carrier conducts, the coefficient depends on how the relaxation time changes with energy, and not on its length. The second set of values has scattering in proportion to the density of states, which in doped crystals missed measurements by more, nearly always falling short, and sometimes had the wrong sign.", "Doping only moves the Fermi level in the static crystal's bands, which is crude at 10²¹ per cm³. Phonon drag and polarons are left out, and whether the crystal can be so doped or so heated isn't calculated.", "The remaining notes are on the crystal's structure and ground state.", "r²SCAN puts Cu's and Ag's filled d levels too high, so such a compound's gap is typically 0.8 to 1.5 eV too narrow, and can close."], "caution": "Some of these results are doubtful; see the notes after them.", "structure": {"cell": {"a": 5.522, "c": 13.763}, "sites": [["Ag", "6a", 0, 0, 0.25], ["Ta", "6b", 0, 0, 0], ["O", "18e", 0.442, 0, 0.25]], "relaxed_in": "r²SCAN", "starting_structure": "a calculated one from the Materials Project"}, "values": {"net_doping_per_cm3": [1e+18, 1e+19, 1e+20, 1e+21], "seebeck_coefficient_microvolt_per_K": {"300 K": [770, 572, 374, 187], "600 K": [854, 656, 458, 262], "900 K": [898, 700, 501, 304]}, "seebeck_coefficient_with_scattering_by_density_of_states_microvolt_per_K": {"300 K": [692, 494, 298, 116], "600 K": [797, 599, 401, 208], "900 K": [857, 659, 461, 266]}, "seebeck_coefficient_by_axis_microvolt_per_K": {"a": {"300 K": [762, 564, 367, 179], "600 K": [848, 650, 451, 256], "900 K": [893, 694, 496, 299]}, "c": {"300 K": [792, 594, 397, 211], "600 K": [870, 672, 473, 276], "900 K": [909, 711, 512, 315]}}, "conductivity_over_relaxation_time_1e18_per_ohm_m_s": {"300 K": [0.0093, 0.093, 0.92, 8.1], "600 K": [0.0053, 0.053, 0.53, 5.0], "900 K": [0.0038, 0.038, 0.38, 3.6]}, "conductivity_over_relaxation_time_by_axis_1e18_per_ohm_m_s": {"a": {"300 K": [0.011, 0.1, 1.0, 9.0], "600 K": [0.0057, 0.057, 0.56, 5.3], "900 K": [0.0039, 0.039, 0.39, 3.8]}, "c": {"300 K": [0.0068, 0.068, 0.68, 6.4], "600 K": [0.0046, 0.046, 0.46, 4.4], "900 K": [0.0035, 0.035, 0.35, 3.4]}}, "fermi_level_below_the_valence_band_top_eV": {"300 K": [-0.17, -0.11, -0.05, 0.02], "600 K": [-0.41, -0.29, -0.17, -0.05], "900 K": [-0.67, -0.49, -0.31, -0.13]}, "conductivity_mass_in_electron_masses": {"300 K": [3.0, 3.0, 3.1, 3.5], "600 K": [5.3, 5.3, 5.3, 5.6], "900 K": [7.4, 7.4, 7.5, 7.7]}, "seebeck_mass_in_electron_masses": {"300 K": [8.5, 8.5, 8.5, 8.6], "600 K": [8.2, 8.2, 8.2, 8.1], "900 K": [7.6, 7.6, 7.6, 7.5]}, "highest_power_factor_over_relaxation_time_1e10_W_per_m_K2_s": {"300 K": 28, "600 K": 34, "900 K": 34}, "doping_at_that_power_factor_per_cm3": {"300 K": 1e+21, "600 K": 1e+21, "900 K": 1e+21}, "seebeck_coefficient_at_that_power_factor_microvolt_per_K": {"300 K": 187, "600 K": 262, "900 K": 304}, "gap_of_these_bands_eV": 3.36}, "ground_state": {"method": "r²SCAN", "program": "dft", "energy_above_hull_meV_per_atom": 0, "magnetic_order": "none"}, "notes_on_the_results": {"notes": ["The bands are r²SCAN's, corrected by a fit to HSE06's own levels at 51 k-points. Near the edges the fit misses a point that is left out of it by about 3 meV, on average.", "The bands have a gap of 3.36 eV, against a gap of 2.25 eV in r²SCAN with spin–orbit coupling.", "Within 0.3 eV of their top, the valence bands have maxima at a point near k = (0.54, 0, 0.04) (6 valleys), at the zone-boundary point k = (0, 0.5, 1) (3 valleys, 0.02 eV lower), at a point near k = (0, 0, 0.82) (2 valleys, 0.13 eV lower), at the zone-boundary point k = (0, 0.5, 1) (3 valleys, 0.19 eV lower) and further off at other points. Here k is in the reciprocal axes of the conventional cell. Valleys with a barrier of under 15 meV between them count as one.", "The highest power factor is sought among the dopings of 10¹⁷ to 10²¹ per cm³ that give the coefficient the carriers' own sign, and leave the Fermi level within 0.5 eV of the gap. At 300, 600 and 900 K it is still rising at one of those limits."]}, "run_times": {"this_property": ["r²SCAN+SOC single point with band energies, 5 runs (10 atoms, 4×4×4 k-mesh): from 8 s (bands at 44 k-points) to 30 s (bands at 94 k-points) on 16 vCPUs (Intel Xeon), summing to 89 s.", "r²SCAN+SOC single point with band energies, 3 runs (10 atoms, 4×4×4 k-mesh): from 13 s (bands at 5 k-points) to 22 s (bands at 6 k-points) on 4 vCPUs (Intel Xeon), summing to 53 s.", "Gaussian-process model of a hybrid's correction to the bands, 3 runs: 2 to 3 s each on 4 vCPUs (AMD EPYC), summing to 8 s.", "HSE06+SOC single point with band energies, 2 runs (10 atoms, 3×3×3 k-mesh, light settings): 2.3 min (bands at 25 k-points) and 2.5 min (bands at 20 k-points) on 16 vCPUs (Intel Xeon).", "BoltzTraP2, band interpolation and Boltzmann transport (10 atoms, 12 bands, 401 irreducible k-points): 8 s on 4 vCPUs (AMD EPYC).", "BoltzTraP2, band interpolation and search for valleys (10 atoms, 12 bands, 401 irreducible k-points): 4 s on 4 vCPUs (AMD EPYC).", "Together these used 1.8 vCPU-hours."]}}